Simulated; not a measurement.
{"formula": "Sc3Au4Ga4", "space_group": "Immm", "property": "plasma frequency and Fermi velocity", "method": {"name": "r²SCAN", "program": "The DFT code and BoltzTraP2 26.3.1", "known_error": "In our tests on 28 metals, its plasma frequencies missed the measured ones by 13% in the median and were mostly too high, most of all in the magnets Fe and FeSn, at 1.7 and 2.6 times the measured."}, "notes": ["BoltzTraP2 interpolated the bands from 1371 irreducible k-points. The sums over the Fermi surface are at 300 K, without spin–orbit coupling. The plasma frequency is Drude's, unscreened. All electrons are taken to have one mean free path λ, which isn't calculated. Correlations that make electrons heavier are left out."], "values": {"plasma_frequency_eV": 4.07, "rms_fermi_velocity_1e5_m_per_s": 5.2, "resistivity_times_mean_free_path_1e-16_ohm_m2": 17.2, "lowest_plasma_frequency_eV": 2.41, "highest_plasma_frequency_eV": 5.49, "resistivity_times_mean_free_path_along_best_axis_1e-16_ohm_m2": 10.2, "resistivity_times_mean_free_path_along_worst_axis_1e-16_ohm_m2": 45.9}, "structure": {"cell": {"a": 3.306, "b": 4.475, "c": 26.964}, "sites": [["Sc", "2a", 0, 0, 0], ["Sc", "4j", 0.5, 0, 0.3609], ["Au", "4i", 0, 0, 0.2709], ["Au", "4j", 0.5, 0, 0.0913], ["Ga", "4i", 0, 0, 0.454], ["Ga", "4j", 0.5, 0, 0.1851]], "relaxed_in": "r²SCAN", "starting_structure": "a calculated one from the Alexandria database"}, "ground_state": {"method": "r²SCAN", "program": "dft", "energy_above_hull_meV_per_atom": 46, "magnetic_order": "none"}, "notes_on_the_results": {"notes": ["The plasma frequency is 5.49 eV along a, 3.71 along b and 2.41 along c, with a root mean square of 4.07. On their own k-mesh, these sums have 0.43 states per eV and atom at the Fermi level.", "The resistivity times λ is 10.2 × 10⁻¹⁶ Ω m² along a, 18.4 along b and 45.9 along c, with a harmonic mean of 17.2."]}, "run_times": {"this_property": ["r²SCAN single point with band energies, 8 runs (11 atoms, 240 k-points): from 12 s (bands at 89 k-points) to 41 s (bands at 686 k-points) on 16 vCPUs (AMD EPYC), summing to 3.6 min.", "BoltzTraP2, band interpolation and Boltzmann transport, 4 runs (11 atoms, 8 bands): from 3 s (89 irreducible k-points) to 11 s (1,371 irreducible k-points) on 4 vCPUs (AMD EPYC), summing to 23 s.", "Together these used 59 vCPU-minutes."]}}